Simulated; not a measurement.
{"formula": "NH4NaPO3F·H2O", "space_group": "Pc", "property": "electronic permittivity and Born charges", "method": {"name": "HSE06 perturbation theory, with the ions held, on the structure from r²SCAN+rVV10", "program": "dft", "known_error": "In our tests of HSE06 on 19 crystals without moments, the electronic permittivity was typically 2% from the measured one, and at worst 35% too low, but no tested crystal was molecular or hydrogen-bonded."}, "notes": ["The indices and the reflectance, at normal incidence, hold well below the gap and above the vibrations, and the polarisability is by Clausius and Mossotti's relation. A single permittivity is a mean over directions, and the single index and the reflectance follow from the mean electronic permittivity. The principal indices are listed lowest first, and the birefringence is their spread.", "Tensors have x along a and y in the plane of a and b, and a Born tensor is that of the atom at its site's listed position, with a row for each direction of the field. An element's sites are numbered in the structure's order.", "The structure's stability wasn't tested in HSE06.", "The remaining notes are on the crystal's structure and ground state.", "The gap in r²SCAN+rVV10 is typically 20 to 30% too narrow, by our tests."], "values": {"electronic_permittivity": 2.14, "refractive_index": 1.46, "principal_refractive_indices": [1.455, 1.455, 1.482], "birefringence": 0.027, "reflectance_below_the_gap": 0.035, "electronic_polarisability_Å3_per_formula_unit": 8.5, "electronic_permittivity_tensor": [[2.12, 0, -0.01], [0, 2.12, 0], [-0.01, 0, 2.19]], "born_charges_e": [{"site": "Na", "mean": 1.1, "tensor": [[1.05, 0.01, 0.01], [-0.1, 1.18, -0.01], [0, 0.02, 1.05]]}, {"site": "P", "mean": 3.13, "tensor": [[2.8, 0.17, 0.01], [0.03, 3.21, -0.02], [0.04, 0.15, 3.39]]}, {"site": "O1", "mean": -1.52, "tensor": [[-1.18, -0.14, -0.32], [-0.11, -1.3, -0.08], [-0.34, -0.11, -2.09]]}, {"site": "O2", "mean": -0.99, "tensor": [[-0.98, -0.01, 0.05], [-0.04, -0.88, -0.03], [0.08, -0.05, -1.12]]}, {"site": "O3", "mean": -1.6, "tensor": [[-1.33, -0.07, -0.02], [-0.13, -2.05, -0.25], [-0.02, -0.25, -1.43]]}, {"site": "O4", "mean": -1.47, "tensor": [[-1.23, -0.17, 0.34], [-0.12, -1.38, 0.34], [0.33, 0.29, -1.8]]}, {"site": "N", "mean": -0.76, "tensor": [[-0.75, 0, 0.01], [0, -0.7, -0.07], [0.02, 0.02, -0.82]]}, {"site": "H1", "mean": 0.47, "tensor": [[0.25, 0.04, -0.05], [0.05, 0.6, -0.28], [-0.06, -0.36, 0.56]]}, {"site": "H2", "mean": 0.51, "tensor": [[0.78, -0.35, 0.05], [-0.42, 0.49, -0.03], [0.05, -0.04, 0.24]]}, {"site": "H3", "mean": 0.55, "tensor": [[0.61, -0.09, -0.29], [-0.03, 0.35, 0.07], [-0.35, 0.14, 0.7]]}, {"site": "H4", "mean": 0.51, "tensor": [[0.57, 0, 0.2], [0.03, 0.35, -0.02], [0.25, -0.05, 0.62]]}, {"site": "H5", "mean": 0.54, "tensor": [[0.23, 0, 0.03], [0.01, 0.3, 0.3], [0.01, 0.22, 1.1]]}, {"site": "H6", "mean": 0.53, "tensor": [[0.82, 0.4, -0.06], [0.46, 0.53, -0.04], [-0.05, -0.04, 0.24]]}, {"site": "F", "mean": -1.0, "tensor": [[-1.65, 0.28, 0.04], [0.31, -0.7, -0.02], [0.04, -0.02, -0.64]]}]}, "structure": {"cell": {"a": 4.842, "b": 8.878, "c": 7.623, "beta": 128.04}, "sites": [["Na", "2a", 0, 0.0394, 0], ["P", "2a", 0.3959, 0.2195, 0.5108], ["O", "2a", 0.067, 0.1735, 0.2853], ["O", "2a", 0.3378, 0.2222, 0.9889], ["O", "2a", 0.4387, 0.3883, 0.5517], ["O", "2a", 0.471, 0.128, 0.7024], ["N", "2a", 0.8935, 0.4476, 0.0109], ["H", "2a", -0.0213, 0.3527, 0.1092], ["H", "2a", 0.1039, 0.494, 0.5415], ["H", "2a", 0.3513, 0.1976, 0.8692], ["H", "2a", 0.5797, 0.2092, 0.1217], ["H", "2a", 0.7329, 0.4155, 0.8447], ["H", "2a", 0.7461, 0.4863, 0.5376], ["F", "2a", 0.7088, 0.1771, 0.5]], "relaxed_in": "r²SCAN+rVV10", "starting_structure": "a measured one from the Crystallography Open Database"}, "ground_state": {"method": "r²SCAN+rVV10", "program": "dft", "energy_above_hull_meV_per_atom": 18, "magnetic_order": "none"}, "notes_on_the_results": {"notes": ["Light that passes straight through the layers has indices of 1.455 and 1.482, which differ by 0.027."]}, "run_times": {"this_property": ["HSE06 single point (28 atoms, 12 k-points): 18 s on 16 vCPUs (AMD EPYC).", "HSE06 DFPT permittivity and Born charges with their ground state (28 atoms, 12 k-points, further k-points of its own for the field's response): 58 s on 16 vCPUs (AMD EPYC).", "Together these used 20 vCPU-minutes."]}}